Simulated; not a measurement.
{"formula": "Tl5V3Cl12", "space_group": "P-62m", "property": "band gap", "method": {"name": "HSE06, without phonons or spin–orbit coupling", "program": "dft", "known_error": "In our tests HSE06 and r²SCAN disagreed on which magnets are half-metals, as on Co₂MnSi and Co₂FeSi, and we have no test of one spin's gap against measurement."}, "notes": ["HSE06 exaggerates a metal's splitting of the spins, and can make a half-metal of one that really has no such gap, or no moments.", "The calculation keeps the crystal's symmetry, so it could miss a gap that needs orbitals or charges to order, or atoms to pair.", "The remaining notes are on the crystal's structure and ground state.", "r²SCAN+U+rVV10 can choose the wrong magnetic order, or give one to a crystal that really has none."], "caution": "The crystal's structure or ground state is in some doubt; see the notes after the results.", "structure": {"cell": {"a": 12.767, "c": 3.754}, "sites": [["Tl", "2c", "1/3", "2/3", 0], ["Tl", "3f", 0.2823, 0, 0], ["V", "3g", 0.6654, 0, 0.5], ["Cl", "3f", 0.5361, 0, 0], ["Cl", "3f", 0.7961, 0, 0], ["Cl", "6k", 0.2202, 0.7801, 0.5]], "relaxed_in": "r²SCAN+U+rVV10 (U = 1 eV on V)", "starting_structure": "a calculated one from the Alexandria database"}, "values": {"band_gap_eV": 0.0, "gap_of_one_spin_eV": 3.5, "sizes_of_the_largest_moments_within_atomic_spheres_μB": {"V": 2.28}}, "ground_state": {"method": "r²SCAN+U+rVV10", "program": "dft", "energy_above_hull_meV_per_atom": 15, "band_gap_eV": 0.0, "band_gap_with_spin_orbit_eV": 0.0, "magnetic_order": "ferromagnetic", "kind_of_order_is_decided_in_this_method": false}, "notes_on_the_results": {"notes": ["It is a half-metal in HSE06: the minority spin has a gap of 3.50 eV, with the Fermi level about 1.3 eV above the gap's lower edge.", "In r²SCAN+U+rVV10 it is a half-metal too.", "The remaining notes are on the crystal's structure and ground state.", "The magnetic order is undecided, since the lowest states are too close to rank with confidence.", "The crystal comes out as a metal with its U, which suits insulators: a U favours moments, and an order of charges or orbitals that would open a gap can be missed."]}, "run_times": {"this_property": ["HSE06 single point with band energies, 2 runs (20 atoms, 63 k-points, bands at 7 k-points, spin-polarised): 2.7 to 3.4 min each on 32 vCPUs.", "PBEsol+U single point, 2 runs (20 atoms, 16 k-points, spin-polarised): 10 to 28 s each on 4 vCPUs.", "PBEsol+U search for the lowest filling of the orbitals (20 atoms, 16 k-points, spin-polarised, light settings): 2.3 min on 4 vCPUs (AMD EPYC).", "Together these used 3.5 vCPU-hours."]}}